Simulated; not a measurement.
{"formula": "TiVPd", "space_group": "P4/nmm", "property": "magnetocrystalline anisotropy and orbital moments", "method": {"name": "r²SCAN with spin–orbit coupling, in the projected form, by second variation, summed by tetrahedra", "program": "dft", "known_error": "On 20 ferromagnetic metals in our tests, given their measured structures and orders, it had the measured easy direction for 16 and the anisotropy constant within a factor of two for 10, but another order can reverse its sign. r²SCAN has no unique form for spins that can tilt. On 60 random magnets with small cells, in the DFT code but with smearing, older PAW data and coarser k-meshes, the spin–orbit part in its multicollinear form, which we trust less, differed from the projected form's by a median of 21%, and had the other sign for 6. In the projected form, second variation came within 10% of self-consistent runs for 56 of the 58 of those that had both."}, "notes": ["In the calculated order, spins are opposed in half of the V–V pairs at 2.55 Å and in all at 3.18 Å. The real crystal's pattern can be another.", "The anisotropy is for 0 K, and includes the dipolar energy. We haven't tested the orbital moments against measurements."], "caution": "Some of these results are doubtful; see the notes after them.", "values": {"anisotropy_constant_MJ_per_m3": 0.022, "anisotropy_energy_meV_per_magnetic_atom": 0.006, "easy_axis": "c", "hard_axis": "[110]", "direction_is_clear_of_the_k_point_error": true, "orbital_moments_μB": {"spins along c": {"V": -0.008}, "spins along [1 −1 0]": {"V": -0.011}}}, "structure": {"origin_choice": 2, "cell": {"a": 3.18, "c": 8.889}, "sites": [["Ti", "2c", 0.25, 0.25, 0.247], ["V", "2c", 0.25, 0.25, 0.5677], ["Pd", "2c", 0.25, 0.25, 0.9003]], "relaxed_in": "r²SCAN", "starting_structure": "a calculated one from the Alexandria database"}, "ground_state": {"method": "r²SCAN", "program": "dft", "energy_above_hull_meV_per_atom": 12, "magnetic_order": "antiferromagnetic"}, "notes_on_the_results": {"notes": ["Spin–orbit coupling is added to the collinear state by second variation. In r²SCAN the spin moments within atomic spheres are Ti ±0.11, V ±0.72 μB.", "The easiest direction is c. Spins along [1 −1 0] cost 0.0060 meV per magnetic atom more, and along [110], the hardest, 0.0100. The barrier between the first two is K = 0.0215 MJ/m³, to within about 0.0023 from the k-points and how they are summed. The order has less symmetry than the crystal, and these directions are for one of its domains.", "In meV per magnetic atom, the energy along [1 −1 0] less that along c is made of +0.0018 from spin–orbit coupling in second variation with smearing, −0.0008 from removing the smearing and +0.0051 from the dipolar fields between the atoms (without a sample's shape). Half the change in each element's spin–orbit energy is Ti +0.0038, V −0.0051, Pd +0.0028. That splits what two elements cause together equally between them, and would add up to the first part if second order were exact.", "Orbital moments are means over a site's atoms, projected on orthogonalised (Löwdin) atomic orbitals, in second variation, and positive where parallel to the atom's spin.", "The elements' parts nearly cancel, so second variation may be far off a self-consistent result.", "The dipolar part is summed over the spin density of the run without spin–orbit coupling. It leaves out each atom's field on itself, taking an atom to be all the points that lie nearest to it. With touching spheres as the atoms, it would be +0.0052 meV per magnetic atom, in place of +0.0051.", "In its projected form, r²SCAN sees the spin density only along the direction that is being tested, so a tilt of the spins away from that direction has no exchange field.", "The finest k-mesh has 1,728 points. The directions' energies are summed on it by tetrahedra, which have no smearing but converge more slowly with the k-mesh. The density, the spin and orbital moments and the elements' shares have a Gaussian smearing of 0.1 eV. The PAW data and the cutoff, of 429 eV, are the defaults of the DFT code.", "The remaining notes are on the crystal's structure and ground state.", "Only some starts reach its moments, and DFT often gives such a metal moments that the real one lacks, so this one's may not be real."]}, "run_times": {"this_property": ["r²SCAN single point (12 atoms, 216 k-points, spin-polarised): 42 s on 4 vCPUs (Intel Xeon).", "NumPy and SciPy, dipolar sum over the spin density: 8 s on 4 vCPUs (Intel Xeon).", "r²SCAN single point with force-theorem magnetic anisotropy, continued from the converged state (12 atoms, 216 k-points, 1,728-point k-mesh for the non-self-consistent bands, spin-polarised): 11 min on 4 vCPUs (Intel Xeon).", "Together these used 48 vCPU-minutes."]}}